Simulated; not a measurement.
{"formula": "Ca2InGaS5", "space_group": "Cmc2_1", "property": "Raman spectrum", "method": {"name": "harmonic modes at Γ, from force constants, Born charges and Raman tensors by perturbation theory in r²SCAN, with Placzek's formula for a powder's areas at 532 nm and 300 K, off resonance", "program": "The DFT code, with our own scripts for the modes, their symmetries and their areas", "known_error": "In our tests on 40 insulators, half of 110 measured Raman lines were met within 1.4%, and nine in ten within 7%; the line of largest area was the one that is measured strongest in 8 of 10 crystals (whose spectra we took from memory), and no efficiency was set against a measured one."}, "notes": ["Strongest means of largest area. Widths aren't calculated, and a narrow line may stand taller.", "Only a few kinds of bond are examined in naming a mode's motion, so it may also stretch others.", "Polar modes are given at their transverse frequencies, with only the Raman area that is scattered within about 15 cm⁻¹ of those. Their longitudinal and oblique waves scatter at other frequencies, and are left out of the lines, the total and the shares.", "Stability away from Γ wasn't calculated.", "The remaining notes are on the crystal's structure and ground state.", "The gap in r²SCAN is typically 20 to 30% too narrow, by our tests."], "caution": "Some of these results are doubtful; see the notes after them.", "structure": {"cell": {"a": 3.775, "b": 17.378, "c": 11.868}, "sites": [["Ca", "4a", 0, 0.1084, 0], ["Ca", "4a", 0, 0.1234, 0.3584], ["In", "4a", 0, 0.2175, 0.6403], ["Ga", "4a", 0, 0.4418, 0.2315], ["S", "4a", 0, 0.0451, 0.6221], ["S", "4a", 0, 0.2829, 0.9905], ["S", "4a", 0, 0.3153, 0.2895], ["S", "4a", 0, 0.3603, 0.6723], ["S", "4a", 0, 0.5006, 0.3976]], "relaxed_in": "r²SCAN", "starting_structure": "a calculated one from the Alexandria database"}, "values": {"lines_allowed_by_symmetry": 51, "strongest_line_cm-1": 305, "strongest_line_percent_of_area": 23, "strongest_line_efficiency_1e-9_per_cm_per_sr": 710, "total_efficiency_1e-9_per_cm_per_sr": 3100, "lines": [{"frequency_cm-1": 48, "symmetry": "A1", "area_percent_of_strongest": null, "kinetic_energy_and_motion": "In 43%, S 28%, Ga 16%"}, {"frequency_cm-1": 54, "symmetry": "A2", "area_percent_of_strongest": 15, "kinetic_energy_and_motion": "In 47%, S 35%"}, {"frequency_cm-1": 74, "symmetry": "B2", "area_percent_of_strongest": 3, "kinetic_energy_and_motion": "In 65%, S 21%"}, {"frequency_cm-1": 75, "symmetry": "B1", "area_percent_of_strongest": 3, "kinetic_energy_and_motion": "In 36%, S 36%, Ca 26%"}, {"frequency_cm-1": 77, "symmetry": "A1", "area_percent_of_strongest": 5, "kinetic_energy_and_motion": "Ga 37%, S 27%, In 21%"}, {"frequency_cm-1": 81, "symmetry": "B2", "area_percent_of_strongest": 1, "kinetic_energy_and_motion": "Ca 68%, S 20%"}, {"frequency_cm-1": 87, "symmetry": "A1", "area_percent_of_strongest": 4, "kinetic_energy_and_motion": "Ca 61%, S 26%"}, {"frequency_cm-1": 92, "symmetry": "A2", "area_percent_of_strongest": 2, "kinetic_energy_and_motion": "Ga 49%, S 28%"}, {"frequency_cm-1": 94, "symmetry": "A2", "area_percent_of_strongest": 10, "kinetic_energy_and_motion": "Ca 49%, S 30%, In 21%"}, {"frequency_cm-1": 95, "symmetry": "B1", "area_percent_of_strongest": 4, "kinetic_energy_and_motion": "Ga 52%, S 25%"}, {"frequency_cm-1": 97, "symmetry": "A1", "area_percent_of_strongest": 3, "kinetic_energy_and_motion": "S 51%, Ca 33%"}, {"frequency_cm-1": 100, "symmetry": "B2", "area_percent_of_strongest": 1, "kinetic_energy_and_motion": "S 34%, Ga 31%, In 28%"}, {"frequency_cm-1": 112, "symmetry": "A2", "area_percent_of_strongest": "<1", "kinetic_energy_and_motion": "Ca 55%, S 28%"}, {"frequency_cm-1": 114, "symmetry": "B2", "area_percent_of_strongest": 4, "kinetic_energy_and_motion": "S 48%, Ga 30%, Ca 18%"}, {"frequency_cm-1": 115, "symmetry": "A1", "area_percent_of_strongest": 3, "kinetic_energy_and_motion": "In 37%, S 30%, Ca 22%"}, {"frequency_cm-1": 124, "symmetry": "A2", "area_percent_of_strongest": 6, "kinetic_energy_and_motion": "S 84%"}, {"frequency_cm-1": 130, "symmetry": "B2", "area_percent_of_strongest": "<1", "kinetic_energy_and_motion": "Ca 47%, In 28%, S 17%"}, {"frequency_cm-1": 136, "symmetry": "B2", "area_percent_of_strongest": "<1", "kinetic_energy_and_motion": "Ca 65%, S 23%"}, {"frequency_cm-1": 136, "symmetry": "B1", "area_percent_of_strongest": "<1", "kinetic_energy_and_motion": "Ca 89%"}, {"frequency_cm-1": 145, "symmetry": "A1", "area_percent_of_strongest": 11, "kinetic_energy_and_motion": "Ca 56%, S 34%"}, {"frequency_cm-1": 149, "symmetry": "B1", "area_percent_of_strongest": "<1", "kinetic_energy_and_motion": "S 76%, In 16%"}, {"frequency_cm-1": 169, "symmetry": "B2", "area_percent_of_strongest": 8, "kinetic_energy_and_motion": "S 54%, Ca 29%, Ga 17%"}, {"frequency_cm-1": 171, "symmetry": "A1", "area_percent_of_strongest": 7, "kinetic_energy_and_motion": "Ca 61%, S 33%"}, {"frequency_cm-1": 174, "symmetry": "B1", "area_percent_of_strongest": 11, "kinetic_energy_and_motion": "S 92%"}, {"frequency_cm-1": 184, "symmetry": "B2", "area_percent_of_strongest": 2, "kinetic_energy_and_motion": "S 62%, Ca 37%"}, {"frequency_cm-1": 187, "symmetry": "A1", "area_percent_of_strongest": 11, "kinetic_energy_and_motion": "S 49%, Ca 43%"}, {"frequency_cm-1": 190, "symmetry": "A2", "area_percent_of_strongest": "<1", "kinetic_energy_and_motion": "S 68%, Ca 31%"}, {"frequency_cm-1": 200, "symmetry": "A1", "area_percent_of_strongest": 5, "kinetic_energy_and_motion": "S 72%"}, {"frequency_cm-1": 200, "symmetry": "A2", "area_percent_of_strongest": 4, "kinetic_energy_and_motion": "S 67%, Ca 29%"}, {"frequency_cm-1": 210, "symmetry": "B1", "area_percent_of_strongest": "<1", "kinetic_energy_and_motion": "S 61%, Ca 38%"}, {"frequency_cm-1": 210, "symmetry": "B2", "area_percent_of_strongest": "<1", "kinetic_energy_and_motion": "S 63%, Ca 23%"}, {"frequency_cm-1": 213, "symmetry": "A1", "area_percent_of_strongest": "<1", "kinetic_energy_and_motion": "S 50%, In 26%, Ca 24%"}, {"frequency_cm-1": 217, "symmetry": "B1", "area_percent_of_strongest": "<1", "kinetic_energy_and_motion": "S 86%"}, {"frequency_cm-1": 224, "symmetry": "B2", "area_percent_of_strongest": "<1", "kinetic_energy_and_motion": "S 65%, Ca 29%"}, {"frequency_cm-1": 226, "symmetry": "A1", "area_percent_of_strongest": "<1", "kinetic_energy_and_motion": "S 69%, Ca 28%"}, {"frequency_cm-1": 228, "symmetry": "A2", "area_percent_of_strongest": "<1", "kinetic_energy_and_motion": "S 83%"}, {"frequency_cm-1": 238, "symmetry": "B2", "area_percent_of_strongest": "<1", "kinetic_energy_and_motion": "S 72%, Ca 22%"}, {"frequency_cm-1": 265, "symmetry": "A1", "area_percent_of_strongest": 5, "kinetic_energy_and_motion": "S 82%"}, {"frequency_cm-1": 269, "symmetry": "B2", "area_percent_of_strongest": 2, "kinetic_energy_and_motion": "S 78%"}, {"frequency_cm-1": 276, "symmetry": "A1", "area_percent_of_strongest": 45, "kinetic_energy_and_motion": "S 90%"}, {"frequency_cm-1": 294, "symmetry": "B2", "area_percent_of_strongest": 1, "kinetic_energy_and_motion": "S 83%"}, {"frequency_cm-1": 302, "symmetry": "B2", "area_percent_of_strongest": 6, "kinetic_energy_and_motion": "S 89%"}, {"frequency_cm-1": 305, "symmetry": "A1", "area_percent_of_strongest": 100, "kinetic_energy_and_motion": "S 94%"}, {"frequency_cm-1": 322, "symmetry": "B2", "area_percent_of_strongest": 4, "kinetic_energy_and_motion": "S 93%"}, {"frequency_cm-1": 324, "symmetry": "B1", "area_percent_of_strongest": 18, "kinetic_energy_and_motion": "S 76%, Ga 24%; stretches Ga–S"}, {"frequency_cm-1": 325, "symmetry": "A2", "area_percent_of_strongest": 2, "kinetic_energy_and_motion": "S 77%, Ga 23%; stretches Ga–S"}, {"frequency_cm-1": 325, "symmetry": "A1", "area_percent_of_strongest": 76, "kinetic_energy_and_motion": "S 84%; stretches Ga–S"}, {"frequency_cm-1": 337, "symmetry": "B2", "area_percent_of_strongest": 11, "kinetic_energy_and_motion": "S 73%, Ga 20%; stretches Ga–S"}, {"frequency_cm-1": 339, "symmetry": "A1", "area_percent_of_strongest": 13, "kinetic_energy_and_motion": "S 74%, Ga 23%; stretches Ga–S"}, {"frequency_cm-1": 388, "symmetry": "A1", "area_percent_of_strongest": 24, "kinetic_energy_and_motion": "S 71%, Ga 29%; stretches Ga–S"}, {"frequency_cm-1": 413, "symmetry": "B2", "area_percent_of_strongest": 3, "kinetic_energy_and_motion": "S 67%, Ga 32%; stretches Ga–S"}], "optical_modes_by_where_symmetry_allows_them": {"Raman": "9A2", "Raman and infrared": "17A1 + 8B1 + 17B2"}, "mean_electronic_permittivity": 5.78}, "ground_state": {"method": "r²SCAN", "program": "dft", "energy_above_hull_meV_per_atom": 37, "magnetic_order": "none"}, "notes_on_the_results": {"notes": ["Its lines under 50 cm⁻¹ aren't counted among the strongest, in the shares or in the efficiencies. They lie close to the laser's own line, and their areas go nearly as the inverse square of an unsure frequency. As calculated, and in percent of the strongest line above 50 cm⁻¹, the area is 6 at 48 cm⁻¹.", "The line at 325 cm⁻¹ is 76% as strong as the strongest, so the calculation's error could make them change places.", "In the vibration at 305 cm⁻¹, with the largest move of an atom taken as 0.1 Å, the first-order changes of length include −0.01 to +0.04 Å for Ga–S (2.22 to 2.30 Å long, and changing most at 2.30), +0.01 to +0.11 Å for In–S (2.51 to 3.00 Å long, and changing most at 2.51) and −0.05 to +0.02 Å for Ca–S (2.84 to 3.40 Å long, and changing most at 2.95).", "For the three strongest lines above 50 cm⁻¹, the sites with at least 15% of the kinetic energy are: S4 (52%) and S2 (23%) in the A1 line at 305 cm⁻¹; S1 (67%) in the A1 line at 325 cm⁻¹; S3 (35%), S2 (20%) and S5 (20%) in the A1 line at 276 cm⁻¹. An element's sites are numbered in the structure's order.", "With a least direct gap of only 2.43 eV in r²SCAN, the Raman strengths are rough, and in our test a gap of 1.2 eV gave ZnO the wrong strongest line. They grow fast as a gap narrows, so any error in the gap shows in them, and a laser of 2.33 eV that is near the real gap, or above it, gives other strengths, by resonance."]}, "run_times": {"this_property": ["r²SCAN DFPT Γ-point phonons, permittivity and Born charges with their ground state (18 atoms, 81 k-points, further k-points of its own for the field's response): 1.9 min on 16 vCPUs (Intel Xeon).", "r²SCAN DFPT Raman tensors and χ⁽²⁾ with their ground state (18 atoms, 24 k-points, 162-point k-mesh for the density and further k-points of its own for the field's response): 3.1 min on 16 vCPUs (AMD EPYC).", "Together these used 80 vCPU-minutes."]}}